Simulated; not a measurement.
{"formula": "YCoIr", "space_group": "Imma", "property": "Bader charges", "method": {"name": "r²SCAN, with Bader's analysis of the density", "program": "our DFT code", "known_error": "In our tests on over 100 crystals, our DFT code's and VASP's mean charges of an element differed by 0.01 e in the median, and by about 0.3 e at most, in perchlorates, where our DFT code's match a calculation with all the electrons."}, "notes": ["A Bader charge is not an oxidation state: in a salt it's usually smaller, and in an alloy it also counts how the atoms share the space.", "Our own script averages the atoms' charges, and gives any maximum of the density on a bond between two like atoms of a non-metal or metalloid to those atoms.", "Electrons between the atoms, as in an electride, count as an atom's unless the density has a maximum there.", "The values leave out spin–orbit coupling.", "The remaining notes are on the crystal's structure and ground state.", "r²SCAN puts the magnetic metals Cr, Fe and Co too low in energy beside many of their compounds, so one that has been made can seem unstable, most of all where that element is among its competing phases.", "r²SCAN can give a metal moments that are too large, or that the real one lacks, and can choose the wrong order."], "structure": {"cell": {"a": 5, "b": 5.575, "c": 7.234}, "sites": [["Y", "4e", 0, 0.25, 0.6196], ["Co", "4c", 0.25, 0.25, 0.25], ["Ir", "4a", 0, 0, 0]], "relaxed_in": "r²SCAN", "starting_structure": "a calculated one from the Alexandria database"}, "values": {"mean_charges_e": {"Y": 1.63, "Co": -0.16, "Ir": -1.46}, "mean_basin_volumes_Å3": {"Y": 14.1, "Co": 13.9, "Ir": 22.4}}, "ground_state": {"method": "r²SCAN", "program": "our DFT code", "energy_above_hull_meV_per_atom": 7, "magnetic_order": "ferromagnetic"}, "run_times": {"this_property": ["Our DFT code, r²SCAN single point with Bader charges (6 atoms, 1,024 k-points, spin-polarised): 32 s on 16 vCPUs (AMD EPYC)."]}}